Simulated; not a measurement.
{"property": "how strain changes a point defect's energies", "host": "B2 NiAl", "formula": "NiAl", "defect": "Zn on a site of Ni", "symbol": "Zn_Ni", "method": "Plane-wave PAW DFT, in a supercell of 128 sites with 6×6×6 k-points, Methfessel–Paxton smearing of 0.2 eV and the defect's own symmetry, at 0 K and without vibrations, dispersion or spin–orbit coupling. It started on that site and was rattled and relaxed, and no other site was searched. PBEsol relaxed the atoms to 0.005 eV/Å without strain, and to 0.01 at each strain of the series. r²SCAN and RPBE each moved the atoms again, without strain. Each method has its own lattice and elastic constants, and its cutoff's middle is 390 eV in PBEsol, 570 eV in r²SCAN and 390 eV in RPBE. Each relaxed cell was searched for lower electronic states of that symmetry. A strained one starts from the unstrained structure and magnetic order, so another form may come lower under strain. Dipoles come from the stress less the perfect supercell's, averaged over the defect's own symmetry.", "known_error": "On about 4×4×4 k-points the main method (PBEsol, or RPBE in Fe, Co and Ni) missed 63 measured volumes of solutes and vacancies in elemental metals by just over 25% of their mean size on average, with every clear sign right, which narrowly fails a mark that was set beforehand. It was worst in iron and for both vacancies that were checked, whose contractions came out about twice the measured ones. No compound was checked. The series' departures from straight lines depend on the k-mesh, and are unsure.", "definitions": "Strain and stress are positive in tension. The conventional cell's a lies along x and its b in the plane of x and y, and tensors are listed as xx, yy, zz, yz, xz and xy. The elastic dipole is minus the formation energy's slope in the strain, with the atoms' chemical potentials fixed. The relaxation volume is that energy's slope in the pressure, where 1 Å³ is 6.24 meV/GPa. It's the crystal's change of volume at a fixed number of sites. An atom's listed neighbours are only its nearest, and may leave out bonds that are over about a tenth longer. Under biaxial strain the crystal is a film on the named plane with a free face, and under uniaxial stress a bar along the named direction with free sides, both by linear elasticity.", "notes": [], "host_crystal": {"space_group": "Pm-3m", "a_b_c_Å": {"PBEsol": [2.862, 2.862, 2.862], "r²SCAN": [2.864, 2.864, 2.864], "RPBE": [2.916, 2.916, 2.916]}, "volume_per_atom_Å3": {"PBEsol": 11.72, "r²SCAN": 11.74, "RPBE": 12.4}, "bulk_modulus_GPa": {"PBEsol": 173, "r²SCAN": 176, "RPBE": 149}, "elastic_constants_in_PBEsol_GPa": {"C11": 225, "C12": 147, "C44": 128}}, "structure_in_PBEsol": {"point_group_within_0.04_Å": "m-3m", "in_words": "One Zn has 8 Al at 2.56 Å and 6 Ni at 2.85 Å, and lies on a site of Ni, which in the perfect crystal has 8 neighbours at a mean 2.48 Å.", "nearest_atoms_Å": ["Zn 0.00 0.00 0.00", "Al 1.48 1.48 1.48", "Al -1.48 1.48 1.48", "Al 1.48 1.48 -1.48", "Al -1.48 1.48 -1.48", "Al -1.48 -1.48 1.48", "Al 1.48 -1.48 1.48", "Al -1.48 -1.48 -1.48", "Al 1.48 -1.48 -1.48", "Ni 0.00 0.00 2.85", "Ni 2.85 0.00 0.00", "Ni -2.85 0.00 0.00", "Ni 0.00 0.00 -2.85", "Ni 0.00 2.85 0.00", "Ni 0.00 -2.85 0.00"]}, "Bader_charges_and_volumes_in_PBEsol": "Zn -0.97 e and 16.1 Å³; the perfect host's Al +1.74 e and 6.2 Å³; the perfect host's Ni -1.74 e and 17.2 Å³", "elastic_dipole_eV": {"PBEsol": [5.1, 5.1, 5.1, 0.0, 0.0, 0.0], "r²SCAN": [5.2, 5.2, 5.2, 0.0, 0.0, 0.0], "RPBE": [4.9, 4.9, 4.9, 0.0, 0.0, 0.0]}, "relaxation_volume_Å3": {"PBEsol": 4.7, "r²SCAN": 4.7, "RPBE": 5.2}, "slopes_of_the_formation_energy": {"meV_per_%_of_biaxial_strain": {"(0 0 1)": {"PBEsol": -35, "r²SCAN": -38, "RPBE": -34}}, "meV_per_%_of_strain_under_uniaxial_stress": {"[1 0 0]": {"PBEsol": -11, "r²SCAN": -11, "RPBE": -10}}}, "agreement_of_the_methods": "Each of the defect's volumes and slopes has 3 methods. Of the 3 that aren't close to zero, they agree on every sign, and their range is a median 10% of the largest size.", "series_in_PBEsol": {"hydrostatic_pressure": {"volume_change_%": [-1.5, 0.0, 1.5], "pressure_GPa": [2.68, 0.0, -2.5], "defect": {"change_in_formation_energy_meV": [77, 0, -76], "mean_distance_from_Zn_to_its_8_nearest_Al_Å": [2.543, 2.557, 2.571]}}, "biaxial_strain_on_(0 0 1)": {"strain_%": [-2.0, -1.0, 0.0, 1.0, 2.0], "stress_GPa": [-3.42, -1.75, 0.0, 1.86, 3.87], "volume_change_per_unit_strain": 0.69, "defect": {"change_in_formation_energy_meV": [67, 32, 0, -38, -76], "mean_distance_from_Zn_to_its_8_nearest_Al_Å": [2.544, 2.55, 2.557, 2.564, 2.572]}}, "uniaxial_stress_along_[1 0 0]": {"strain_%": [-1.0, 0.0, 1.0], "stress_GPa": [-1.16, 0.0, 1.02], "volume_change_per_unit_strain": 0.21, "defect": {"change_in_formation_energy_meV": [9, 0, -12], "mean_distance_from_Zn_to_its_8_nearest_Al_Å": [2.555, 2.557, 2.559]}}}, "run_times": ["PBEsol relaxation, in the DFT code (128 atoms): 29 s on 32 vCPUs (Intel Xeon).", "PBEsol relaxation and search for lower states of the perfect supercell, in the DFT code (128 atoms): 56 s on 32 vCPUs (AMD EPYC).", "PBEsol relaxation and search for lower states, in the DFT code (128 atoms): 95 s on 32 vCPUs (Intel Xeon).", "PBEsol relaxations and searches for lower states under strain of the perfect supercell, in the DFT code, 3 runs (128 atoms): 116 to 393 s each on 32 vCPUs (AMD EPYC).", "PBEsol relaxations and searches for lower states under strain, in the DFT code, 3 runs (128 atoms): 265 to 443 s each on 32 vCPUs (AMD EPYC, Intel Xeon).", "r²SCAN relaxation and search for lower states of the perfect supercell, in the DFT code (128 atoms): 123 s on 32 vCPUs (AMD EPYC).", "r²SCAN relaxation and search for lower states, in the DFT code (128 atoms): 224 s on 32 vCPUs (Intel Xeon).", "RPBE relaxation and search for lower states of the perfect supercell, in the DFT code (128 atoms): 76 s on 32 vCPUs (AMD EPYC).", "RPBE relaxation and search for lower states, in the DFT code (128 atoms): 69 s on 32 vCPUs (AMD EPYC)."]}